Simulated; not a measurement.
{"material": "amorphous SiO₂/largely crystalline HfO₂ with an oxide layer of Pa", "family": "dipole layers between amorphous silica and largely crystalline hafnia", "design": {"dopant": "Pa", "codopant": null, "share": 50}, "added_cations_1e14_per_cm2": {"Pa": 7.26}, "method": "Learned potentials made this structure. NEP89 quenched the two films, and PET-MAD relaxed them, and then, with every mass set to 25 u, melted the middle of the stack at 5000 K, held it at 3200 K for 4.5 ps, cooled it to 1400 K in 9 ps and then to 100 K, and relaxed it. r²SCAN at 500 eV (PAW, Γ point, dipole correction) then relaxed it for up to 12 steps, towards 0.12 eV/Å. Atoms tagged 0 stayed where the potentials put them, and those tagged 2 moved as one body. The undoped stacks' and crystalline oxides' values were calculated beforehand in the DFT code, with the same PAW files. A threshold shift is the vacuum step of a blank, which is the same stack with a layer of HfO₂, less this stack's.", "check_against_measurements": "This method missed its check: for six elements, differences between mean shifts were 0.32 V off, where 0.25 was allowed and predicting no change gives 0.44. That supports a large change's direction, and not its size. The other quantities are unchecked. No measured shift was compared for Pa.", "limits": "There is no silicon channel, gate metal or fixed charge, and the layer was put at the interface by hand. The potentials have no explicit long-range electrostatics. PET-MAD's energies favour large dipoles more than r²SCAN's do, so it probably exaggerates differences between layers. The slab's free faces can set its gap. The melt's height is fixed by an assumed volume for each oxide, which the added thickness mostly repeats.", "note": "This is one small glass. Its step scatters from glass to glass by 0.6 to 1.2 V, depending on the layer, so only the mean of many is a prediction. A state's shares are as the DFT code divides it among the atoms, and another division would give other shares.", "zero_of_the_shifts": "The blank only adds HfO₂ to HfO₂, which should shift nothing, yet its vacuum step lies 0.26 ± 0.05 V from that of the stack with no layer, for an unknown cause. So the zero of these shifts is unsure by about that much, and those from the blank were mostly more negative than the measured ones.", "threshold_shift_of_all_cells_V": {"mean": -0.263, "standard_error": 0.056, "cells": 127, "mean_from_the_stack_with_no_layer": 0.001}, "r2SCAN": {"vacuum_step_hafnia_less_silica_eV": -1.324, "slab_gap_eV": 2.191, "highest_filled_state_shares": {"O": 0.94, "Si": 0.01, "Hf": 0.02, "Pa": 0.02}, "lowest_empty_state_shares": {"O": 0.1, "Si": 0.0, "Hf": 0.0, "Pa": 0.89}, "threshold_shift_V": -0.298, "largest_force_left_eV_per_angstrom": 0.089, "dopants": {"Pa": {"effective_coordination_number": 5.19, "oxygen_bond_angstrom": 2.154, "share_of_its_oxygens_on_Si": 0.54, "share_of_its_oxygens_on_Hf": 0.38}}, "Si_O_Si_bridges": 37, "oxygens_on_one_Si": 22, "O_O_bonds": 0}, "structure_from_the_learned_potentials": {"cell_angstrom": [10.5, 10.5, 30.0], "elements": "O Si O Si O O O Si Si Si Si O O O O O O O Si O O O O O O O O Si Si O O O Si Si Si Si O O O O O Si O Si Si O O Si O O O Si Si Si O O Si O O O O O O O O O O Si Si O O Si O O O O Hf O Hf O Hf O O O O O O O Hf O O O O Hf O Hf Hf Hf Hf Hf O O O O O O O O Hf Hf O O O O O O O O Hf Hf O O Hf O Hf O O Hf O Hf O Hf O O Hf O Hf O Hf Hf O Hf O O O O O Pa Pa O O O O O Pa O O O O O O O Pa Pa Pa O O O O O Pa Pa", "tags": "1110001101110111100011001101110100101100111100011110000000010000010000011221121111111212211212212211222212111121112221121222222221121121221211221111111111111111111111111111", "positions_angstrom": [[8.442, 3.5, 11.686], [4.009, 0.127, 10.617], [6.814, 2.445, 10.059], [8.991, 2.382, 6.497], [5.299, 9.043, 7.396], [9.316, 6.219, 5.411], [7.368, 7.563, 14.563], [7.729, 7.859, 16.094], [4.609, 7.704, 7.979], [1.81, 7.318, 12.643], [9.336, 4.331, 12.726], [0.41, 4.353, 12.196], [9.418, 9.768, 7.759], [7.76, 0.8, 15.846], [7.206, 5.087, 9.821], [5.473, 6.678, 11.696], [4.141, 5.273, 9.802], [3.86, 3.095, 8.284], [1.38, 1.75, 6.856], [6.755, 5.609, 5.404], [1.388, 2.236, 14.525], [4.479, 7.764, 9.558], [10.026, 8.776, 5.41], [5.055, 3.831, 6.145], [5.868, 4.053, 11.852], [9.037, 0.96, 9.831], [8.08, 2.36, 7.851], [4.23, 6.634, 10.701], [3.539, 0.809, 16.92], [6.713, 9.116, 16.649], [10.437, 7.407, 7.609], [2.543, 7.174, 16.394], [5.292, 5.45, 6.077], [2.692, 6.386, 6.428], [1.549, 3.502, 11.335], [8.342, 5.941, 9.037], [2.408, 10.311, 10.966], [9.511, 6.07, 10.22], [0.071, 2.704, 6.77], [8.96, 0.892, 5.793], [1.908, 4.037, 9.86], [6.357, 10.44, 15.701], [3.4, 0.232, 18.47], [9.322, 6.968, 11.648], [9.948, 10.167, 6.26], [8.339, 5.241, 7.596], [8.464, 3.611, 5.578], [7.656, 1.448, 9.12], [10.487, 8.884, 9.844], [3.82, 1.065, 13.836], [4.689, 7.659, 14.135], [4.161, 2.634, 6.762], [5.199, 0.071, 7.911], [8.218, 5.172, 5.977], [0.951, 0.298, 6.258], [2.693, 2.35, 6.091], [10.4, 7.28, 5.978], [2.547, 5.174, 7.521], [3.906, 0.121, 8.89], [0.301, 7.444, 12.114], [8.208, 7.57, 8.878], [5.4, 6.366, 7.444], [3.919, 6.022, 5.394], [6.625, 0.3, 8.619], [1.715, 1.569, 8.42], [2.76, 3.635, 12.403], [4.995, 1.237, 6.785], [9.597, 8.398, 8.608], [3.162, 4.442, 8.849], [3.12, 7.67, 7.322], [1.366, 6.71, 5.576], [7.088, 3.83, 10.832], [0.548, 1.056, 18.91], [1.751, 9.722, 24.602], [1.752, 6.224, 24.606], [7.334, 3.332, 17.23], [3.933, 4.373, 20.382], [1.75, 2.721, 24.602], [6.836, 9.626, 19.29], [9.434, 3.781, 14.247], [4.27, 1.017, 20.376], [4.888, 6.246, 20.819], [0.189, 9.614, 20.787], [9.225, 8.51, 16.233], [5.329, 2.795, 20.944], [4.156, 4.474, 22.593], [6.563, 2.754, 14.308], [9.406, 4.48, 22.591], [2.902, 7.972, 24.178], [8.194, 2.48, 20.202], [7.553, 7.684, 19.669], [9.41, 7.972, 22.593], [0.0, 10.381, 14.539], [2.898, 0.972, 24.175], [6.677, 0.974, 22.789], [8.135, 2.776, 15.574], [0.316, 9.722, 23.073], [5.567, 6.224, 23.077], [4.098, 8.132, 20.462], [9.296, 7.983, 20.512], [9.403, 0.978, 22.59], [1.431, 4.474, 22.788], [9.442, 9.726, 24.541], [9.44, 2.726, 24.542], [2.48, 0.043, 15.978], [9.444, 6.224, 24.548], [10.06, 7.255, 18.773], [0.92, 2.005, 11.372], [1.672, 9.85, 19.321], [6.65, 3.026, 19.039], [6.681, 4.475, 22.787], [1.263, 4.708, 16.556], [2.422, 5.001, 19.15], [10.186, 6.179, 21.031], [4.152, 0.973, 22.592], [7.003, 6.223, 24.605], [4.193, 9.725, 24.55], [5.071, 0.678, 16.386], [4.06, 6.328, 15.384], [8.148, 0.974, 24.174], [5.471, 9.721, 20.924], [4.193, 6.221, 24.546], [8.152, 7.973, 24.176], [1.436, 7.973, 22.786], [2.899, 4.471, 24.176], [7.0, 2.726, 24.603], [6.683, 7.972, 22.788], [5.563, 2.725, 23.076], [7.002, 9.722, 24.603], [9.454, 0.932, 20.351], [5.174, 4.41, 18.856], [5.564, 9.722, 23.077], [0.065, 2.719, 20.982], [5.917, 1.044, 19.096], [0.313, 2.724, 23.073], [8.157, 9.853, 20.821], [8.15, 4.474, 24.176], [1.427, 0.973, 22.786], [9.308, 4.346, 20.482], [0.315, 6.225, 23.077], [10.29, 4.306, 18.753], [6.303, 6.302, 18.556], [4.158, 7.979, 22.595], [4.19, 2.723, 24.545], [3.821, 4.396, 14.708], [8.191, 8.11, 11.716], [2.937, 2.55, 20.012], [0.627, 0.452, 9.927], [9.882, 10.487, 16.646], [8.846, 5.851, 12.747], [7.545, 4.9, 19.656], [2.373, 7.841, 19.45], [0.94, 9.131, 17.615], [5.009, 9.608, 11.404], [4.839, 2.687, 13.043], [1.903, 6.219, 13.875], [4.354, 1.609, 11.202], [5.295, 8.173, 18.88], [9.951, 2.08, 16.544], [2.998, 9.932, 20.833], [2.812, 6.861, 11.455], [6.209, 10.14, 14.138], [1.432, 3.198, 18.271], [1.643, 4.183, 14.451], [1.184, 6.815, 17.777], [2.233, 8.715, 13.323], [2.997, 2.353, 17.092], [5.1, 6.219, 16.949], [7.654, 6.641, 17.133], [8.61, 0.043, 18.511], [6.225, 8.352, 12.841], [1.909, 0.193, 13.883]]}, "structure_after_r2SCAN": {"cell_angstrom": [10.5, 10.5, 30.0], "elements": "O Si O Si O O O Si Si Si Si O O O O O O O Si O O O O O O O O Si Si O O O Si Si Si Si O O O O O Si O Si Si O O Si O O O Si Si Si O O Si O O O O O O O O O O Si Si O O Si O O O O Hf O Hf O Hf O O O O O O O Hf O O O O Hf O Hf Hf Hf Hf Hf O O O O O O O O Hf Hf O O O O O O O O Hf Hf O O Hf O Hf O O Hf O Hf O Hf O O Hf O Hf O Hf Hf O Hf O O O O O Pa Pa O O O O O Pa O O O O O O O Pa Pa Pa O O O O O Pa Pa", "tags": "1110001101110111100011001101110100101100111100011110000000010000010000011221121111111212211212212211222212111121112221121222222221121121221211221111111111111111111111111111", "positions_angstrom": [[8.474, 3.48, 11.629], [4.014, 0.163, 10.601], [6.815, 2.448, 10.043], [8.991, 2.382, 6.497], [5.299, 9.043, 7.396], [9.316, 6.219, 5.411], [7.303, 7.474, 14.466], [7.722, 7.78, 15.978], [4.609, 7.704, 7.979], [1.825, 7.251, 12.624], [9.334, 4.312, 12.69], [0.416, 4.361, 12.174], [9.418, 9.768, 7.759], [7.794, 0.702, 15.776], [7.205, 5.1, 9.827], [5.469, 6.683, 11.65], [4.171, 5.242, 9.789], [3.86, 3.095, 8.284], [1.38, 1.75, 6.856], [6.755, 5.609, 5.404], [1.377, 2.178, 14.341], [4.433, 7.76, 9.551], [10.026, 8.776, 5.41], [5.055, 3.831, 6.145], [5.904, 4.064, 11.86], [9.03, 0.933, 9.823], [8.08, 2.36, 7.851], [4.221, 6.607, 10.67], [3.53, 0.724, 16.772], [6.704, 9.033, 16.582], [10.437, 7.407, 7.609], [2.638, 6.97, 16.441], [5.292, 5.45, 6.077], [2.692, 6.386, 6.428], [1.53, 3.516, 11.279], [8.342, 5.941, 9.037], [2.392, 10.384, 10.968], [9.534, 6.053, 10.193], [0.071, 2.704, 6.77], [8.96, 0.892, 5.793], [1.877, 4.078, 9.819], [6.38, 10.367, 15.634], [3.374, 0.118, 18.306], [9.328, 6.932, 11.624], [9.948, 10.167, 6.26], [8.339, 5.241, 7.596], [8.464, 3.611, 5.578], [7.653, 1.448, 9.112], [10.5, 8.9, 9.839], [3.841, 1.102, 13.791], [4.676, 7.645, 14.033], [4.161, 2.634, 6.762], [5.199, 0.071, 7.911], [8.218, 5.172, 5.977], [0.951, 0.298, 6.258], [2.693, 2.35, 6.091], [10.4, 7.28, 5.978], [2.547, 5.174, 7.521], [3.906, 0.121, 8.89], [0.312, 7.362, 12.104], [8.208, 7.57, 8.878], [5.4, 6.366, 7.444], [3.919, 6.022, 5.394], [6.625, 0.3, 8.619], [1.715, 1.569, 8.42], [2.742, 3.579, 12.34], [4.995, 1.237, 6.785], [9.597, 8.398, 8.608], [3.162, 4.442, 8.849], [3.12, 7.67, 7.322], [1.366, 6.71, 5.576], [7.096, 3.829, 10.816], [0.534, 0.89, 18.722], [1.707, 9.598, 24.414], [1.708, 6.101, 24.418], [7.29, 3.262, 17.09], [3.927, 4.266, 20.218], [1.705, 2.598, 24.414], [6.809, 9.492, 19.09], [9.466, 3.756, 14.201], [4.25, 0.882, 20.199], [4.869, 6.114, 20.656], [0.161, 9.501, 20.614], [9.18, 8.5, 15.993], [5.296, 2.68, 20.754], [4.112, 4.351, 22.404], [6.64, 2.654, 14.193], [9.362, 4.356, 22.403], [2.858, 7.849, 23.99], [8.185, 2.363, 20.004], [7.5, 7.554, 19.54], [9.365, 7.848, 22.405], [0.084, 10.335, 14.428], [2.854, 0.849, 23.987], [6.633, 0.851, 22.601], [8.174, 2.678, 15.497], [0.272, 9.599, 22.884], [5.523, 6.1, 22.889], [4.093, 8.0, 20.286], [9.255, 7.877, 20.334], [9.358, 0.855, 22.402], [1.387, 4.351, 22.6], [9.398, 9.603, 24.352], [9.396, 2.603, 24.354], [2.504, -0.053, 15.802], [9.4, 6.1, 24.36], [10.039, 7.26, 18.604], [0.85, 2.042, 11.233], [1.656, 9.692, 19.153], [6.612, 2.909, 18.893], [6.637, 4.352, 22.598], [1.28, 4.544, 16.458], [2.366, 4.858, 19.022], [10.157, 6.06, 20.835], [4.108, 0.85, 22.404], [6.959, 6.1, 24.417], [4.149, 9.601, 24.362], [5.084, 0.606, 16.291], [4.077, 6.265, 15.244], [8.104, 0.851, 23.986], [5.442, 9.588, 20.727], [4.149, 6.098, 24.358], [8.108, 7.85, 23.988], [1.392, 7.85, 22.598], [2.854, 4.348, 23.988], [6.956, 2.602, 24.415], [6.639, 7.849, 22.6], [5.519, 2.602, 22.888], [6.958, 9.599, 24.415], [9.412, 0.789, 20.165], [5.146, 4.31, 18.682], [5.52, 9.599, 22.889], [0.067, 2.605, 20.745], [5.903, 0.919, 18.934], [0.269, 2.601, 22.885], [8.11, 9.742, 20.644], [8.106, 4.351, 23.988], [1.383, 0.85, 22.598], [9.29, 4.236, 20.292], [0.271, 6.101, 22.888], [10.308, 4.28, 18.579], [6.321, 6.17, 18.377], [4.114, 7.856, 22.407], [4.146, 2.6, 24.356], [3.823, 4.316, 14.577], [8.214, 8.085, 11.683], [2.915, 2.428, 19.824], [0.615, 0.452, 9.884], [9.951, 10.369, 16.531], [8.823, 5.822, 12.714], [7.525, 4.773, 19.49], [2.337, 7.69, 19.334], [0.959, 8.973, 17.435], [4.975, 9.608, 11.372], [4.853, 2.721, 13.038], [1.952, 6.181, 13.871], [4.39, 1.635, 11.174], [5.258, 8.015, 18.679], [9.975, 1.99, 16.449], [2.978, 9.803, 20.651], [2.792, 6.776, 11.416], [6.228, 10.065, 14.075], [1.385, 3.002, 18.213], [1.623, 4.117, 14.394], [1.206, 6.596, 17.755], [2.248, 8.672, 13.231], [2.96, 2.254, 16.941], [5.269, 6.058, 16.676], [7.741, 6.581, 17.033], [8.616, -0.119, 18.347], [6.23, 8.331, 12.771], [1.962, 0.17, 13.724]]}, "run_times": ["melt and quench of 2 cells with the learned potential PET-MAD, 64 runs (172 atoms): 2,159 to 5,336 s each on 4 vCPUs (AMD EPYC, Intel Xeon).", "r²SCAN relaxation, 128 runs (172 atoms): 265 to 5,356 s each on 16 vCPUs (AMD EPYC, Intel Xeon).", "HSE06 single point, 4 runs (172 atoms): 489 to 1,378 s each on 16 vCPUs (AMD EPYC, Intel Xeon)."]}